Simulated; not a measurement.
{"material": "amorphous SiO₂/largely crystalline HfO₂ with an oxide layer of 75% V and 25% Ca", "family": "dipole layers between amorphous silica and largely crystalline hafnia", "design": {"dopant": "Ca", "codopant": "V", "share": 75}, "added_cations_1e14_per_cm2": {"Ca": 1.81, "V": 5.44}, "method": "Learned potentials made this structure. NEP89 quenched the two films, and PET-MAD relaxed them, and then, with every mass set to 25 u, melted the middle of the stack at 5000 K, held it at 3200 K for 4.5 ps, cooled it to 1400 K in 9 ps and then to 100 K, and relaxed it. r²SCAN at 500 eV (PAW, Γ point, dipole correction) then relaxed it for up to 12 steps, towards 0.12 eV/Å. Atoms tagged 0 stayed where the potentials put them, and those tagged 2 moved as one body. The undoped stacks' and crystalline oxides' values were calculated beforehand in the DFT code, with the same PAW files. A threshold shift is the vacuum step of a blank, which is the same stack with a layer of HfO₂, less this stack's.", "check_against_measurements": "This method missed its check: for six elements, differences between mean shifts were 0.32 V off, where 0.25 was allowed and predicting no change gives 0.44. That supports a large change's direction, and not its size. The other quantities are unchecked. No measured shift was compared for Ca. No measured shift was compared for V.", "limits": "There is no silicon channel, gate metal or fixed charge, and the layer was put at the interface by hand. The potentials have no explicit long-range electrostatics. PET-MAD's energies favour large dipoles more than r²SCAN's do, so it probably exaggerates differences between layers. The slab's free faces can set its gap. The melt's height is fixed by an assumed volume for each oxide, which the added thickness mostly repeats.", "note": "This is one small glass. Its step scatters from glass to glass by 0.6 to 1.2 V, depending on the layer, so only the mean of many is a prediction. A state's shares are as the DFT code divides it among the atoms, and another division would give other shares.", "zero_of_the_shifts": "The blank only adds HfO₂ to HfO₂, which should shift nothing, yet its vacuum step lies 0.26 ± 0.05 V from that of the stack with no layer, for an unknown cause. So the zero of these shifts is unsure by about that much, and those from the blank were mostly more negative than the measured ones.", "threshold_shift_of_all_cells_V": {"mean": -0.392, "standard_error": 0.072, "cells": 125, "mean_from_the_stack_with_no_layer": -0.116}, "r2SCAN": {"vacuum_step_hafnia_less_silica_eV": -0.819, "slab_gap_eV": 1.185, "highest_filled_state_shares": {"O": 0.95, "Si": 0.0, "Hf": 0.04, "V": 0.0, "Ca": 0.0}, "lowest_empty_state_shares": {"O": 0.27, "Si": 0.0, "Hf": 0.01, "V": 0.72, "Ca": 0.0}, "threshold_shift_V": -0.701, "largest_force_left_eV_per_angstrom": 0.711, "dopants": {"Ca": {"effective_coordination_number": 4.5, "oxygen_bond_angstrom": 2.341, "share_of_its_oxygens_on_Si": 0.5, "share_of_its_oxygens_on_Hf": 0.3}, "V": {"effective_coordination_number": 3.81, "oxygen_bond_angstrom": 1.725, "share_of_its_oxygens_on_Si": 0.13, "share_of_its_oxygens_on_Hf": 0.7}}, "Si_O_Si_bridges": 45, "oxygens_on_one_Si": 6, "O_O_bonds": 0}, "structure_from_the_learned_potentials": {"cell_angstrom": [10.5, 10.5, 30.0], "elements": "O Si O Si O O O Si O O Si Si O O Si Si O Si O Si O O O O O O Si O O Si Si O Si O O O O O O O O O Si O Si Si Si Si O O O O O O O O Si Si O O O O Si Si O O Si O O O O Si O O Hf O Hf O O O O O O O Hf Hf O Hf O O O O O O O O O O O Hf O Hf O O O Hf Hf O Hf O Hf O O O O Hf O O O O O Hf Hf Hf O Hf O Hf O O O O O Hf Hf O Hf Hf Hf O Hf O Hf O V Ca O O O V O O O V V O O O O O O O Ca O O O V V O", "tags": "1001101011100111000101100011100111001000000110010111100010001011001111101211211111111112221221112222222121112221222121212221111122212112222111221111111111111111111111111", "positions_angstrom": [[8.723, 2.074, 11.244], [8.084, 5.656, 6.792], [2.458, 1.23, 7.989], [9.883, 3.566, 13.952], [4.056, 6.134, 10.133], [4.621, 7.228, 5.697], [2.492, 3.16, 10.022], [8.967, 0.831, 7.377], [3.847, 7.352, 12.397], [5.846, 8.338, 10.846], [3.003, 3.438, 11.523], [7.81, 8.662, 6.994], [7.625, 8.585, 8.627], [8.394, 6.775, 10.823], [3.049, 6.364, 11.398], [6.649, 9.251, 9.768], [8.011, 5.58, 8.421], [2.859, 3.557, 5.959], [8.404, 7.239, 6.466], [9.878, 9.766, 12.776], [5.014, 1.647, 7.435], [8.868, 4.289, 12.872], [6.13, 5.116, 15.289], [6.356, 9.006, 6.362], [0.539, 3.223, 8.157], [4.599, 8.04, 8.161], [5.926, 2.879, 11.257], [9.472, 4.426, 10.278], [8.525, 0.166, 13.03], [5.016, 5.669, 6.112], [3.93, 6.607, 8.587], [7.482, 10.338, 10.65], [1.213, 7.386, 9.389], [2.54, 4.929, 11.995], [9.648, 1.973, 6.428], [4.716, 5.544, 7.689], [0.915, 0.978, 10.684], [10.43, 6.488, 9.145], [6.643, 5.344, 6.027], [5.637, 10.237, 8.951], [2.336, 6.854, 8.345], [2.965, 3.714, 7.571], [6.07, 1.26, 8.582], [7.011, 4.063, 11.206], [5.308, 8.073, 12.359], [10.417, 3.417, 6.638], [4.815, 8.59, 6.632], [1.111, 1.459, 12.25], [9.85, 0.458, 8.671], [9.926, 9.482, 11.169], [5.336, 9.604, 17.298], [2.588, 2.107, 12.366], [1.726, 7.147, 10.917], [3.967, 4.629, 5.364], [7.546, 1.38, 7.935], [0.984, 8.976, 9.236], [7.748, 0.889, 11.824], [3.644, 0.997, 6.846], [3.87, 9.921, 6.416], [9.304, 4.615, 6.408], [4.58, 3.533, 11.74], [1.226, 3.705, 5.656], [9.011, 5.906, 9.667], [8.574, 3.686, 11.348], [8.76, 9.914, 6.589], [3.258, 1.998, 5.6], [0.159, 10.229, 9.888], [6.408, 1.692, 12.288], [5.821, 2.264, 9.792], [9.678, 8.46, 13.694], [0.288, 2.709, 12.923], [2.073, 2.758, 8.523], [10.232, 7.415, 16.168], [3.295, 8.996, 22.814], [5.083, 3.439, 19.306], [6.976, 4.227, 19.756], [1.543, 7.882, 23.099], [9.849, 4.154, 20.035], [1.387, 10.33, 20.722], [1.608, 7.404, 20.981], [8.869, 1.424, 17.383], [5.051, 7.719, 15.48], [3.592, 7.061, 19.129], [4.302, 4.732, 17.908], [5.022, 8.63, 19.15], [2.994, 1.258, 20.515], [2.007, 5.126, 20.14], [10.294, 10.468, 24.202], [8.542, 4.066, 24.628], [5.041, 4.066, 24.635], [1.391, 4.026, 17.685], [8.545, 1.26, 24.577], [1.545, 9.32, 24.626], [6.86, 9.686, 19.313], [1.822, 8.37, 17.914], [8.929, 2.465, 14.774], [10.292, 8.996, 22.813], [8.542, 9.318, 24.628], [5.043, 6.509, 24.578], [3.294, 5.216, 24.204], [10.29, 1.219, 22.617], [3.295, 10.465, 24.205], [1.54, 6.51, 24.571], [8.274, 9.028, 17.105], [1.539, 1.262, 24.574], [0.014, 5.918, 20.473], [8.489, 8.15, 19.231], [6.274, 6.901, 13.066], [6.793, 10.466, 24.204], [3.296, 3.746, 22.813], [8.541, 2.63, 23.102], [8.522, 6.564, 20.634], [6.789, 3.747, 22.815], [3.295, 1.219, 22.622], [5.044, 9.317, 24.631], [2.664, 1.68, 16.81], [6.788, 6.47, 22.622], [4.765, 2.327, 20.917], [6.791, 8.998, 22.812], [6.543, 0.716, 15.683], [10.293, 6.468, 22.618], [8.542, 7.881, 23.102], [6.792, 5.215, 24.206], [9.896, 0.027, 20.873], [8.659, 8.975, 21.048], [8.535, 3.155, 19.036], [2.097, 5.988, 16.306], [5.095, 9.904, 15.273], [1.546, 4.068, 24.628], [3.294, 6.469, 22.62], [5.046, 1.26, 24.58], [3.475, 9.868, 19.504], [8.544, 6.507, 24.572], [6.489, 6.078, 20.581], [0.013, 5.358, 16.94], [10.294, 3.744, 22.813], [5.043, 7.879, 23.103], [1.545, 2.63, 23.1], [10.294, 5.216, 24.201], [8.836, 1.546, 20.191], [6.988, 0.298, 17.674], [4.675, 5.112, 20.579], [5.042, 2.629, 23.105], [6.792, 1.221, 22.62], [6.214, 6.706, 14.856], [8.658, 6.617, 12.883], [0.789, 1.988, 15.91], [6.64, 7.16, 18.893], [3.496, 0.442, 15.573], [1.543, 9.586, 18.889], [1.64, 2.481, 21.047], [8.904, 4.176, 17.27], [10.065, 6.601, 18.606], [9.148, 8.492, 15.668], [9.772, 1.343, 15.923], [0.716, 0.149, 13.125], [5.327, 9.368, 13.313], [3.22, 3.399, 15.848], [10.169, 9.444, 19.091], [5.181, 7.733, 21.012], [6.52, 2.261, 18.15], [10.365, 4.723, 14.932], [7.026, 3.151, 15.983], [1.484, 0.539, 17.981], [3.602, 2.101, 18.576], [7.831, 7.322, 15.147], [2.854, 4.665, 16.959], [3.092, 6.312, 20.551], [9.871, 10.213, 15.509]]}, "structure_after_r2SCAN": {"cell_angstrom": [10.5, 10.5, 30.0], "elements": "O Si O Si O O O Si O O Si Si O O Si Si O Si O Si O O O O O O Si O O Si Si O Si O O O O O O O O O Si O Si Si Si Si O O O O O O O O Si Si O O O O Si Si O O Si O O O O Si O O Hf O Hf O O O O O O O Hf Hf O Hf O O O O O O O O O O O Hf O Hf O O O Hf Hf O Hf O Hf O O O O Hf O O O O O Hf Hf Hf O Hf O Hf O O O O O Hf Hf O Hf Hf Hf O Hf O Hf O V Ca O O O V O O O V V O O O O O O O Ca O O O V V O", "tags": "1001101011100111000101100011100111001000000110010111100010001011001111101211211111111112221221112222222121112221222121212221111122212112222111221111111111111111111111111", "positions_angstrom": [[8.755, 2.007, 11.188], [8.084, 5.656, 6.792], [2.458, 1.23, 7.989], [9.983, 3.411, 13.955], [4.048, 6.082, 10.109], [4.621, 7.228, 5.697], [2.521, 3.142, 10.016], [8.967, 0.831, 7.377], [3.958, 7.215, 12.397], [5.85, 8.239, 10.77], [3.052, 3.396, 11.517], [7.81, 8.662, 6.994], [7.625, 8.585, 8.627], [8.425, 6.815, 10.799], [3.076, 6.31, 11.396], [6.639, 9.23, 9.761], [8.011, 5.58, 8.421], [2.859, 3.557, 5.959], [8.404, 7.239, 6.466], [9.963, 9.712, 12.751], [5.014, 1.647, 7.435], [8.917, 4.13, 12.916], [6.377, 4.785, 14.994], [6.356, 9.006, 6.362], [0.539, 3.223, 8.157], [4.599, 8.04, 8.161], [5.974, 2.844, 11.291], [9.49, 4.442, 10.325], [8.618, 0.114, 13.026], [5.016, 5.669, 6.112], [3.93, 6.607, 8.587], [7.452, 10.277, 10.699], [1.219, 7.384, 9.398], [2.56, 4.877, 11.993], [9.648, 1.973, 6.428], [4.716, 5.544, 7.689], [0.98, 0.938, 10.634], [10.43, 6.488, 9.145], [6.643, 5.344, 6.027], [5.637, 10.237, 8.951], [2.336, 6.854, 8.345], [2.965, 3.714, 7.571], [6.07, 1.26, 8.582], [7.064, 4.016, 11.201], [5.442, 7.887, 12.3], [10.417, 3.417, 6.638], [4.815, 8.59, 6.632], [1.202, 1.367, 12.202], [9.85, 0.458, 8.671], [9.933, 9.48, 11.138], [5.882, 8.97, 17.165], [2.662, 2.043, 12.332], [1.758, 7.124, 10.925], [3.967, 4.629, 5.364], [7.546, 1.38, 7.935], [0.984, 8.976, 9.236], [7.801, 0.836, 11.838], [3.644, 0.997, 6.846], [3.87, 9.921, 6.416], [9.304, 4.615, 6.408], [4.628, 3.507, 11.77], [1.226, 3.705, 5.656], [9.012, 5.901, 9.669], [8.617, 3.614, 11.359], [8.76, 9.914, 6.589], [3.258, 1.998, 5.6], [0.165, 10.224, 9.868], [6.492, 1.683, 12.349], [5.821, 2.206, 9.838], [9.844, 8.345, 13.601], [0.328, 2.566, 12.863], [2.073, 2.758, 8.523], [10.548, 7.066, 15.976], [3.896, 8.252, 22.707], [5.64, 2.914, 19.247], [7.538, 3.771, 19.598], [2.144, 7.138, 22.993], [10.298, 3.756, 20.083], [2.125, 9.535, 20.572], [2.253, 6.78, 20.884], [9.307, 0.95, 17.442], [5.258, 7.285, 15.341], [4.162, 6.445, 18.998], [5.079, 4.26, 17.68], [5.586, 8.025, 19.016], [3.655, 0.596, 20.404], [2.559, 4.51, 19.99], [10.895, 9.725, 24.096], [9.143, 3.322, 24.522], [5.642, 3.322, 24.529], [2.226, 3.53, 17.434], [9.146, 0.516, 24.471], [2.146, 8.576, 24.519], [7.318, 9.257, 19.222], [2.571, 7.933, 17.671], [9.117, 2.32, 14.873], [10.894, 8.252, 22.706], [9.143, 8.574, 24.522], [5.644, 5.765, 24.472], [3.896, 4.472, 24.098], [10.891, 0.475, 22.511], [3.896, 9.721, 24.098], [2.141, 5.766, 24.464], [8.763, 8.689, 17.063], [2.14, 0.518, 24.468], [0.585, 5.466, 20.363], [9.015, 7.895, 19.226], [6.462, 6.708, 12.918], [7.394, 9.723, 24.098], [3.897, 3.002, 22.707], [9.142, 1.887, 22.996], [9.145, 6.373, 20.661], [7.39, 3.003, 22.708], [3.896, 0.475, 22.516], [5.645, 8.573, 24.525], [2.997, 1.433, 16.853], [7.389, 5.726, 22.516], [5.387, 1.707, 20.801], [7.392, 8.254, 22.706], [6.801, 0.286, 15.623], [10.894, 5.724, 22.511], [9.143, 7.138, 22.995], [7.393, 4.471, 24.1], [10.697, -0.245, 20.629], [9.296, 8.923, 20.862], [9.122, 2.728, 18.923], [2.808, 5.557, 16.083], [5.338, 9.482, 15.285], [2.147, 3.324, 24.521], [3.895, 5.726, 22.514], [5.648, 0.516, 24.474], [4.177, 9.386, 19.32], [9.146, 5.763, 24.466], [7.132, 5.569, 20.455], [0.719, 4.994, 16.82], [10.895, 3.0, 22.706], [5.644, 7.135, 22.997], [2.146, 1.886, 22.994], [10.895, 4.472, 24.095], [9.471, 1.223, 20.152], [7.383, -0.139, 17.571], [5.276, 4.566, 20.473], [5.643, 1.885, 22.998], [7.393, 0.477, 22.514], [6.467, 6.396, 14.686], [8.901, 6.476, 12.796], [1.12, 1.589, 15.883], [7.308, 6.69, 18.799], [3.815, 0.05, 15.731], [2.13, 9.04, 18.734], [2.082, 1.6, 20.889], [9.933, 3.642, 17.292], [10.742, 6.111, 18.486], [9.457, 8.18, 15.553], [10.027, 1.131, 15.911], [0.844, 0.038, 13.058], [5.532, 9.141, 13.292], [4.044, 2.892, 15.68], [10.824, 8.922, 18.878], [5.769, 7.125, 20.879], [6.971, 1.823, 18.0], [10.712, 4.521, 14.822], [6.55, 2.647, 15.755], [2.042, 0.124, 18.049], [4.119, 1.687, 18.519], [8.065, 7.113, 15.042], [3.656, 4.26, 16.705], [3.673, 5.662, 20.419], [9.984, 10.029, 15.374]]}, "run_times": ["melt and quench of 2 cells with the learned potential PET-MAD, 64 runs (169 atoms): 3,159 to 12,857 s each on 4 vCPUs (AMD EPYC, Intel Xeon).", "r²SCAN relaxation, 128 runs (169 atoms): 112 to 1,063 s each on 16 vCPUs (AMD EPYC, Intel Xeon).", "HSE06 single point, 4 runs (169 atoms): 953 to 1,256 s each on 16 vCPUs (AMD EPYC, Intel Xeon)."]}